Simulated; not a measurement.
{"formula": "CaHgGa2Cl8", "space_group": "R-3", "property": "relaxed structure and formation energy", "method": {"name": "r²SCAN+rVV10", "program": "dft", "known_error": "On layered crystals in our tests, it missed measured formation enthalpies by 0.08 eV per atom and volumes by 1.9% on average. Its competing phases and elements may have used any of our builds. Put on one zero, their energies agreed within 0.13 meV per atom in nine of ten, but about one magnetic run in fifty ended in another state."}, "notes": ["A learned potential took the relaxation's first steps, and DFT finished it. No distortion of lower symmetry was looked for, except any that an order of spins or orbitals brings, so the crystal may be unstable against one.", "The values with spin–orbit coupling rest on a further run, with no atom moved. All the others leave it out.", "The hull is built from a list of measured and predicted phases of these elements, in the same method. Most of those were relaxed by a learned potential and then loosely by DFT, which in a few left the potential's cell as it was.", "A label such as Cl1 counts that element's sites, in the structure's order.", "Our list of phases has no other structure of this formula, so none was compared.", "The gap of a halide in r²SCAN+rVV10 is typically 25 to 35% too narrow, by our tests."], "caution": "Some of these results are doubtful; see the notes after them.", "values": {"formation_energy_eV_per_atom": -1.593, "energy_above_hull_meV_per_atom": 51, "cohesive_energy_eV_per_atom": 3.22, "band_gap_eV": 2.88, "gap_is_direct": false, "least_direct_gap_eV": 2.91, "density_g_per_cm3": 3.39, "volume_Å3_per_atom": 27.09, "magnetic_order": "none", "formation_energy_with_spin_orbit_eV_per_atom": -1.585, "band_gap_with_spin_orbit_eV": 2.89, "least_direct_gap_with_spin_orbit_eV": 2.92, "dimensions_of_bonding": 2, "is_polar": false, "nearest_neighbours_Å": {"Ga–Cl": 2.12, "Ca–Cl": 2.75, "Hg–Cl": 3.66}, "neighbours": {"Ca": "6 Cl at 2.75 Å [CaCl₆ octahedron]", "Hg": "12 Cl (6 at 3.66 and 6 at 3.71 Å) [HgCl₁₂ cuboctahedron]", "Ga": "4 Cl (1 at 2.12 and 3 at 2.22 Å) [GaCl₄ tetrahedron, angles 106 to 112°]", "Cl1": "1 Ga at 2.12 Å and 3 Hg at 3.71 Å", "Cl2": "1 Ga at 2.22 Å, 1 Ca at 2.75 Å and 1 Hg at 3.66 Å"}, "lowest_mixture_of_other_formulas": [{"formula": "CaGa2Cl8", "space_group": "P2/c", "share_of_atoms": 0.917, "formation_energy_eV_per_atom": -1.793, "structure_is_by_analogy": true}, {"formula": "Hg", "share_of_atoms": 0.083}], "energy_above_that_mixture_meV_per_atom": 51}, "structure": {"cell": {"a": 6.417, "c": 27.342}, "sites": [["Ca", "3a", 0, 0, 0], ["Hg", "3b", 0, 0, 0.5], ["Ga", "6c", 0, 0, 0.2448], ["Cl", "6c", 0, 0, 0.1674], ["Cl", "18f", 0.014, 0.3262, 0.2758]], "relaxed_in": "r²SCAN+rVV10", "before_relaxation": {"source": "a calculated one from the Alexandria database", "space_group": "R-3", "cell": {"a": 6.563, "c": 34.884}, "sites": [["Ca", "3a", 0, 0, 0], ["Hg", "3b", 0, 0, 0.5], ["Ga", "6c", 0, 0, 0.2628], ["Cl", "6c", 0, 0, 0.2018], ["Cl", "18f", 0.004, 0.3191, 0.2867]]}}, "notes_on_the_results": {"notes": ["The crystal's relaxation moved far from the starting structure.", "Through its 6 Cl, Ca shares corners with 6 Hg and 6 Ga. Through its 12 Cl, Hg shares edges with 6 Hg and 6 Ga, and corners with 6 Ca. Through its 4 Cl, Ga shares edges with 3 Hg, and corners with 3 Ca.", "The strongest bonds, judged by their lengths, form layers and single Hg atoms, and the shortest contact between those is Hg–Cl at 3.66 Å.", "The formation energy is relative to fcc Ca, solid Hg, α-Ga and Cl₂ molecules.", "No moments survive from a start with parallel spins.", "The band gap is indirect, from the zone-boundary point k = (0.5, 0, 0.5) to Γ. The least direct gap lies at the zone-boundary point k = (0, 0.5, 1). Here k is in the reciprocal axes of the conventional cell."]}, "run_times": {"relaxation_and_ground_state": ["The learned potential PET-MAD, first guess at the structure, which DFT may not use (12 atoms): 19 s on 4 vCPUs (AMD EPYC).", "r²SCAN+rVV10 single point, 2 runs (12 atoms): 6 s (25 k-points) and 13 s (32 k-points, spin-polarised) on 4 vCPUs.", "r²SCAN+rVV10 relaxation, 3 runs (12 atoms): from 4 s (32 k-points, 2 steps) to 19 s (32 k-points, 11 steps) on 16 vCPUs (Intel Xeon), summing to 31 s.", "r²SCAN+rVV10 single point with band energies, 2 runs (12 atoms, 32 k-points): 6 s (bands at 51 k-points) and 8 s (bands at 47 k-points) on 16 vCPUs.", "r²SCAN+rVV10 single point with band energies (12 atoms, 32 k-points, bands at 15 k-points): 8 s on 4 vCPUs (AMD EPYC).", "r²SCAN+rVV10+SOC single point with band energies (12 atoms, 25 k-points, bands at 9 k-points): 11 s on 16 vCPUs (Intel Xeon).", "Together these used 18 vCPU-minutes."]}}